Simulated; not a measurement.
{"formula": "LaCoGe", "space_group": "Pnma", "property": "orbital make-up of the electronic states", "method": {"name": "r²SCAN, with Löwdin's projections of the states", "program": "our DFT code", "known_error": "In our tests on 61 crystals, our DFT code and VASP agreed within 0.05 eV on a centre and 1 point on a share nine times in ten, but another choice of orbitals often changes a share by 10 to 60% of itself, and typically moves a centre by 0.1 eV, or by 0.3 for an early metal's d and 0.7 for a metal's p."}, "notes": ["Our DFT code projects the states on free atoms' orbitals, made orthogonal by Löwdin's method, and our own script averages over energy, so counts and shares are approximate.", "A shell's centre is the mean energy of the middle 80% of its filled states, over all its element's atoms, and its marks are the means around their 10% and 90% points. Its count includes its share of the bonds, so a formally empty shell has one too.", "Energies are from the Fermi level, and states are counted down to −12 eV, or −17 for La 5d, Ge 4s and Ge 4p. A shell may have gaps between its marks, so its centre is a mean and needn't be a level. Weight in a distant band can pull a mark far out, and the centre too.", "Densities of states are of both spins, and are converged to about 5%, except beside narrow peaks and in dips. Those at the Fermi level are averaged over about 0.1 eV, so beside a steep edge they take in its tail.", "The rest of the states lies in shells that aren't named, such as most elements' outer s, or in no orbital, as between the atoms. Most metals' empty p shells aren't projected on, so their neighbours' counts and shares take in part of that weight.", "The d shell of La is wide enough to take in part of the neighbours' states, so its weight in the filled states and at the Fermi level can be too high.", "The f shell of La is empty in the free atom, so its count is mixed in from other states, and its weight in the filled states and at the Fermi level depends much on the projection.", "The remaining notes are on the crystal's structure and ground state.", "r²SCAN puts the magnetic metals Cr, Fe and Co too low in energy beside many of their compounds, so one that has been made can seem unstable, most of all where that element is among its competing phases.", "r²SCAN can give a metal moments that are too large, or that the real one lacks, and can choose the wrong order."], "caution": "The crystal's structure or ground state is in some doubt; see the notes after the results.", "structure": {"cell": {"a": 7.618, "b": 4.547, "c": 6.814}, "sites": [["La", "4c", 0.0329, 0.25, 0.1807], ["Co", "4c", 0.3575, 0.25, 0.926], ["Ge", "4c", 0.1846, 0.25, 0.6123]], "relaxed_in": "r²SCAN", "starting_structure": "a calculated one from the Alexandria database"}, "values": {"filled_shells": {"La 5d": {"electrons_per_atom": 2.4, "centre_eV": -2.39, "lower_mark_eV": -7.2, "upper_mark_eV": -0.5}, "La 4f": {"electrons_per_atom": 0.2, "centre_eV": -1.56, "lower_mark_eV": -4.2, "upper_mark_eV": -0.2}, "Co 3d": {"electrons_per_atom": 7.8, "centre_eV": -1.99, "lower_mark_eV": -3.3, "upper_mark_eV": -0.7}, "Ge 4s": {"electrons_per_atom": 1.4, "centre_eV": -8.64, "lower_mark_eV": -9.2, "upper_mark_eV": -6.2}, "Ge 4p": {"electrons_per_atom": 3.0, "centre_eV": -2.65, "lower_mark_eV": -4.4, "upper_mark_eV": -0.8}}, "states_at_the_fermi_level_per_eV_per_atom": 0.46, "mean_states_per_eV_per_atom_in_ranges_from_the_fermi_level": {"−1.5 to 0 eV": 1.08, "−0.3 to 0 eV": 0.61, "0 to 0.3 eV": 0.49, "0 to 1.5 eV": 0.53}, "shares_at_the_fermi_level_percent": {"Co 3d": 48, "La 5d": 21, "Ge 4p": 18, "La 4f": 5, "Ge 4s": 1, "the rest": 7}, "states_at_the_fermi_level_per_eV_per_atom_of_its_element": {"La 5d": 0.29, "La 4f": 0.075, "Co 3d": 0.66, "Ge 4s": 0.015, "Ge 4p": 0.25}}, "ground_state": {"method": "r²SCAN", "program": "our DFT code", "energy_above_hull_meV_per_atom": 107, "magnetic_order": "antiferromagnetic"}, "notes_on_the_results": {"notes": ["Within 1.5 eV of the Fermi level the density of states, per eV and atom and averaged over about 0.1 eV, is highest (1.74) at −1.10 eV. It stays above half of that from −1.78 to −0.48 eV, which reaches beyond those 1.5 eV. Within 1.5 eV of the Fermi level it is lowest (0.34) at +0.70 eV.", "The remaining notes are on the crystal's structure and ground state.", "Another structure of this formula, a measured one (COD 1528194) in space group P4/nmm, lies 71 meV per atom below the crystal."]}, "run_times": {"this_property": ["Our DFT code, r²SCAN single point with density of states (12 atoms, 200 k-points, 1,350-point k-mesh for the density of states, spin-polarised): 3.0 min on 16 vCPUs (Intel Xeon)."]}}